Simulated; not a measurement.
{"formula": "BiScO4", "space_group": "Cmmm", "property": "point defect", "of": {"defect": "Sc on Bi's site"}, "method": {"name": "r²SCAN supercell at one k-point, searched from several starting structures in PBEsol, corrected for its size, and set against HSE06's band edges", "program": "VASP 6.6.1, with our DFT code for the band edges and the permittivity, and pydefect 0.10.1 for the correction", "known_error": "This sort of defect wasn't checked systematically, but donors' levels deeper than 0.1 eV were 0.4 eV from measured ones on average, and anion vacancies' 0.6 eV; formation energies were 0.5 eV off for Schottky and Frenkel pairs, nearly all in halides, and a like calculation of neutral oxygen vacancies was 0.8 eV off."}, "notes": ["Charges from +2 to −2 were calculated, in a supercell of 72 atoms whose images lie 9.7 Å apart. There, at one mean-value k-point, away from Γ, VASP relaxed 16 defect structures with PBEsol, and then, with r²SCAN, the best at each charge that the defect held. A relaxation stops, often at its first step in the second functional, once it is predicted to gain under 4 meV more in the first or 8 meV in the second, and that gain is counted. One that runs out of steps may have up to 50 meV left. The size correction (after Kumagai and Oba) uses a static permittivity of 16.5 to 17.6 by axis.", "Where Sc has a partly filled d or f shell, its levels are less sure, since r²SCAN misplaces such a shell."], "caution": "Some of these results are doubtful; see the notes after them.", "values": {"host_band_gap_eV": 1.75, "stable_charges": null, "transition_levels": [{"charges": "+2/0", "above_valence_band_eV": null, "below_conduction_band_eV": null}, {"charges": "0/-1", "above_valence_band_eV": null, "below_conduction_band_eV": null}, {"charges": "-1/-2", "above_valence_band_eV": 1.12, "below_conduction_band_eV": 0.63}], "formation_energy_with_fermi_level_at_valence_band_top_eV": {"+2": 2.76, "+1": 3.3, "0": null, "-1": 3.43, "-2": 4.54}, "formation_energy_with_fermi_level_in_mid_gap_eV": null, "growth_for_these_energies": {"chemical_potentials_from_elements_at_0_K_eV": {"Sc": -9.64, "Bi": -3.3}, "in_equilibrium_with": ["the phases into which the crystal would decompose, in its place", "solid BiO₂ from the Materials Project", "solid Sc₂O₃ from the Materials Project"]}, "unpaired_electrons": {"+2": 2, "0": 0, "-1": 1, "-2": 0}}, "structure": {"cell": {"a": 6.735, "b": 6.992, "c": 3.282}, "sites": [["Bi", "2a", 0, 0, 0], ["Sc", "2c", 0.5, 0, 0.5], ["O", "4g", 0.3059, 0, 0], ["O", "4j", 0, 0.1952, 0.5]], "relaxed_in": "r²SCAN", "starting_structure": "a calculated one from the Alexandria database"}, "ground_state": {"method": "r²SCAN", "program": "our DFT code", "energy_above_hull_meV_per_atom": 22, "magnetic_order": "none"}, "notes_on_the_results": {"notes": ["Aligned by the mean electrostatic potential, HSE06's valence-band top lies 0.81 eV below r²SCAN's, and its conduction-band bottom 0.26 eV above r²SCAN's, whose gap is 0.67 eV with the supercell's settings. These values leave out spin–orbit coupling, which widens the ground state's gap by 0.04 eV. Unless it is said below, a deep level stays put while those edges move, so its depth changes by that edge's shift.", "At a charge of +2 the hole has a wide orbital made of the band's own states, so that hole's energy is counted from the valence-band top, and moves with it from r²SCAN to HSE06.", "At a charge of −2, it has 6 O at 2.08 to 2.16 Å, where Bi had 6 O at 2.06 to 2.13 Å. At a charge of −1, with one unpaired electron and 59% of the atoms' spin on six O, it has 6 O at 2.08 to 2.14 Å, where Bi had 6 O at 2.06 to 2.13 Å. At a charge of +2, with two unpaired electrons and 38% of the atoms' spin on two O, it has 5 O at 1.93 to 2.13 Å, where Bi had 6 O at 2.06 to 2.13 Å (of which 1 O is now 2.76 Å away), and two O have formed a bond of 1.37 Å.", "By these energies the crystal can't form from O₂ at 1000 K and 1 bar (−1.10 eV for O), so, of the growths that its competing phases allow, the one that needs the least of that gas is taken, whether or not it is the best. These energies put the crystal 20 meV per atom above its competing phases of other formulas, which is within the functional's error, so it is taken as level with them, which narrows the chemical potentials' range or fixes them.", "The following capture's numbers are only for information, and aren't settled, since its level may in truth be shallow. At a charge of −2 the defect can capture a hole from the valence-band top, which frees 1.12 eV. The atoms then move, by 0.6 amu^½ Å in mass-weighted distance, and give 0.23 eV to phonons, so the emission peaks at 0.89 eV. Of that relaxation, 0.18 eV is the correction for the cell's size, mostly for the ions' polarisation beyond it. The motion and its forces are only those within the cell. They relax too little within the cell for the phonons' energy to be told from noise, but by a classical estimate the band is 0.26 eV wide at half its height at 300 K. As it came, that energy is 54 meV, for a Huang–Rhys factor of 4.3, which is only for information. The two states' parabolas cross 0.85 eV up, which is the classical barrier to capture without light. Any error in HSE06's gap passes into these energies.", "The closed shell at a charge of 0 came out unstable beside a stable open one, from whose structure it wasn't started. So a lower form or spin of it may have been missed, and its energy and levels aren't settled. That charge may be the lowest in mid-gap, so the energy there isn't settled.", "These numbers aren't settled, and are only for information. The charges that came out stable are +2, −1 and −2. With the Fermi level at the valence-band top, the formation energy came out at 3.35 eV at a charge of 0. Counted from the valence-band top, the runs put the level (+2/−1) at 0.22 eV. In mid-gap the formation energy came out at 2.55 eV.", "The depth of the level (−1/−2) is nearly all the valence-band top's move to HSE06's and the size correction, so it may in truth be shallow. Its structure at a charge of 0 isn't described here, and may differ by bonds that are broken or made. Each charge's spin was chosen at a k-point that splits degenerate levels, and in PBEsol unless another came close there, so a higher one may be the true one. Only the nearest neighbours are listed, so longer bonds may be left out.", "The remaining notes are on the crystal's structure and ground state.", "At its size, the gap in r²SCAN is typically 20 to 40% too narrow, by our tests, and can be under half the real one."]}, "run_times": {"this_property": ["Our DFT code, r²SCAN single point (6 atoms, 128 k-points): 5 s on 4 vCPUs (AMD EPYC).", "Our DFT code, HSE06 single point with band energies (6 atoms, 216 k-points, bands at 1 k-point): 31 s on 16 vCPUs (AMD EPYC).", "Our DFT code, r²SCAN single point with band energies (6 atoms, 216 k-points, bands at 4 k-points): 6 s on 4 vCPUs (AMD EPYC).", "Our DFT code, r²SCAN DFPT Γ-point phonons, permittivity and Born charges with their ground state (6 atoms, 512 k-points, further k-points of its own for the field's response): 42 s on 16 vCPUs (AMD EPYC).", "pydefect, finite-size charge corrections, 24 runs: 2 to 6 s each on 4 vCPUs (AMD EPYC), summing to 60 s.", "Its runs, timed or not, include those on the perfect crystal, and any on an element, but not those behind its hull of competing phases."]}}